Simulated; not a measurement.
{"formula": "Sn3Ge", "space_group": "P-4m2", "property": "core-level shift in X-ray photoemission", "of": {"line": "Sn 3d", "reference": "white tin, in space group 141"}, "method": {"name": "r²SCAN without spin–orbit coupling, with a core electron lifted to the Fermi level on one atom in a supercell of 32 atoms, and the valence electrons relaxed (ΔSCF). Our own script subtracts the reference crystal's result", "program": "VASP 6.6.1", "known_error": "In our tests on 43 lines of metals it missed the measured shifts by 0.3 eV on average, and Pd's and Pt's in intermetallics were about 0.6 too high."}, "notes": ["The sites of Sn are numbered as the structure lists them, and a value without a site is the mean over its atoms.", "A positive shift is a higher binding energy than the reference's. The initial-state part is from the level's depth in the ground state, and the screening part is positive where the hole is screened less well than in the reference. Satellites, vibrations and surfaces are left out.", "The level's depth is from the crystal's own cell, and the screening part from two runs of the supercell with the same settings, with the hole and without. There the hole's atom is a species of its own, and the others may have softer PAW files.", "The reference was calculated at its measured structure.", "The remaining notes are on the crystal's structure and ground state.", "r²SCAN puts grey tin, the reference for Sn, about 0.1 eV per atom too far below white tin, the metal (against the real difference in Mehl et al., arXiv:2010.07168). So a metal's formation energy can be about 0.1 eV too high for each Sn atom, as our fit to measured intermetallics also finds, with a wide scatter. That changes its energy above the hull only where elemental Sn is a competing phase."], "structure": {"cell": {"a": 4.486, "c": 6.37}, "sites": [["Sn", "1a", 0, 0, 0], ["Sn", "2g", 0, 0.5, 0.266], ["Ge", "1c", 0.5, 0.5, 0.5]], "relaxed_in": "r²SCAN", "starting_structure": "an ordered model of a disordered alloy, made by putting other elements into a structure from the Materials Project or the Crystallography Open Database and relaxing it with the learned potential PET-OMat"}, "values": {"binding_energy_from_the_fermi_level_eV": 485.27, "binding_energy_shift_eV": 0.37, "initial_state_part_eV": 0.02, "screening_part_eV": 0.35, "binding_energy_from_the_fermi_level_by_site_eV": {"Sn1": 485.19, "Sn2": 485.31}, "binding_energy_shift_by_site_eV": {"Sn1": 0.29, "Sn2": 0.41}, "initial_state_part_by_site_eV": {"Sn1": -0.07, "Sn2": 0.06}, "screening_part_by_site_eV": {"Sn1": 0.36, "Sn2": 0.34}, "counted_from": "the Fermi level", "reference_counted_from": "the Fermi level"}, "ground_state": {"method": "r²SCAN", "program": "our DFT code", "energy_above_hull_meV_per_atom": 40, "magnetic_order": "none"}, "notes_on_the_results": {"notes": ["The supercell has few carriers with which to screen the hole at Sn1, and its Fermi level rises by 0.2 eV, so the energy may be too high by up to that much."]}, "run_times": {"this_property": ["VASP, r²SCAN ground state with its core levels, 2 runs: 51 s (2 atoms, 4,320 k-points) and 78 s (4 atoms, 1,694 k-points) on 16 vCPUs (AMD EPYC).", "VASP, r²SCAN ΔSCF core-level binding energy from a ground state and a core-hole run, 3 runs (32 atoms, 3×3×3 k-mesh): 2.8 to 3.4 min each on 16 vCPUs (AMD EPYC), summing to 9.5 min.", "Together these used 3.1 vCPU-hours.", "Its runs, timed or not, include those on its reference."]}}